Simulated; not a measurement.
{"formula": "Zn4(P2S6)3", "space_group": "C2/m", "property": "electronic permittivity and Born charges", "method": {"name": "HSE06 perturbation theory, with the ions held, on the structure from r²SCAN+rVV10", "program": "dft", "known_error": "In our tests of HSE06 on 19 crystals without moments, the electronic permittivity was typically 2% from the measured one, and at worst 35% too low."}, "notes": ["Those differ slightly, which adds to the error of any difference between the runs, and can by itself fail a check.", "The indices and the reflectance, at normal incidence, hold well below the gap and above the vibrations, and the polarisability is by Clausius and Mossotti's relation. A single permittivity is a mean over directions, and the single index and the reflectance follow from the mean electronic permittivity. The principal indices are listed lowest first, and the birefringence is their spread.", "Tensors have x along a and y in the plane of a and b, and a Born tensor is that of the atom at its site's listed position, with a row for each direction of the field. An element's sites are numbered in the structure's order.", "The structure's stability wasn't tested in HSE06.", "The remaining notes are on the crystal's structure and ground state.", "The gap in r²SCAN+rVV10 is typically 20 to 30% too narrow, by our tests."], "caution": "Some of these results are doubtful; see the notes after them.", "structure": {"cell": {"a": 18.169, "b": 10.608, "c": 6.531, "beta": 95.74}, "sites": [["Zn", "8j", 0.1255, 0.1738, 0.1751], ["P", "4i", 0.0241, 0, 0.8495], ["P", "4i", 0.2805, 0, 0.1228], ["P", "4i", 0.3751, 0, 0.7923], ["S", "4i", 0.0733, 0, 0.3441], ["S", "4i", 0.2583, 0, 0.7954], ["S", "4i", 0.3966, 0, 0.119], ["S", "8j", 0.0804, 0.1621, 0.829], ["S", "8j", 0.0842, 0.3498, 0.3419], ["S", "8j", 0.2474, 0.3383, 0.7469]], "relaxed_in": "r²SCAN+rVV10", "starting_structure": "a measured one from the Crystallography Open Database"}, "values": {"electronic_permittivity": 4.61, "refractive_index": 2.15, "principal_refractive_indices": [2.007, 2.189, 2.238], "birefringence": 0.231, "reflectance_below_the_gap": 0.133, "electronic_polarisability_Å3_per_formula_unit": 81.6, "electronic_permittivity_tensor": [[4.68, 0, -0.27], [0, 5.01, 0], [-0.27, 0, 4.14]], "born_charges_e": [{"site": "Zn", "mean": 1.79, "tensor": [[2.03, 0.5, 0.42], [-0.29, 2.16, 0.51], [0.07, 0.09, 1.2]]}, {"site": "P1", "mean": 2.05, "tensor": [[2.54, 0, 0.41], [0, 2.51, 0], [0.32, 0, 1.11]]}, {"site": "P2", "mean": 2.46, "tensor": [[2.2, 0, -1.82], [0, 3.08, 0], [-1.15, 0, 2.11]]}, {"site": "P3", "mean": 2.64, "tensor": [[2.37, 0, -1.44], [0, 3.6, 0], [-1.19, 0, 1.95]]}, {"site": "S1", "mean": -1.32, "tensor": [[-1.7, 0, -0.31], [0, -1.36, 0], [-0.2, 0, -0.91]]}, {"site": "S2", "mean": -0.88, "tensor": [[-1.06, 0, 0.85], [0, -0.54, 0], [0.66, 0, -1.05]]}, {"site": "S3", "mean": -0.85, "tensor": [[-1.13, 0, 0.79], [0, -0.5, 0], [0.61, 0, -0.93]]}, {"site": "S4", "mean": -1.24, "tensor": [[-1.31, -0.65, -0.29], [-0.55, -1.47, -0.18], [-0.14, -0.06, -0.93]]}, {"site": "S5", "mean": -1.35, "tensor": [[-0.84, -0.42, 0.33], [-0.2, -2.49, 0.15], [0.29, 0.27, -0.71]]}, {"site": "S6", "mean": -1.26, "tensor": [[-1.49, 0.62, 0.31], [0.48, -1.6, -0.37], [0.26, -0.43, -0.7]]}]}, "ground_state": {"method": "r²SCAN+rVV10", "program": "dft", "energy_above_hull_meV_per_atom": 0, "magnetic_order": "none"}, "notes_on_the_results": {"notes": ["The field's k-mesh was a little too coarse. So HSE06's response is corrected by two thirds of the change that r²SCAN shows from that mesh to a converged one, since HSE06's electronic permittivity changed by about that share in our tests. Uncorrected, the mean electronic permittivity is 4.53.", "Light that passes straight through the layers has indices of 2.159 and 2.238, which differ by 0.079."]}, "run_times": {"this_property": ["HSE06 single point (28 atoms, 9 k-points): 25 s on 16 vCPUs (AMD EPYC).", "HSE06 DFPT permittivity and Born charges with their ground state (28 atoms, 9 k-points): 14 min on 32 vCPUs (AMD EPYC).", "r²SCAN DFPT permittivity and Born charges with their ground state (28 atoms, 9 k-points): 87 s on 16 vCPUs (AMD EPYC).", "r²SCAN DFPT permittivity and Born charges with their ground state (28 atoms, 30 k-points, further k-points of its own for the field's response): 62 s on 16 vCPUs (AMD EPYC).", "Together these used 8.3 vCPU-hours."]}}